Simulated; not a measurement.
{"formula": "C7H12AlBCl6N2", "space_group": "P2_1", "property": "electric field gradients and quadrupole couplings", "method": {"name": "r²SCAN+rVV10", "program": "dft", "known_error": "In our tests on 74 crystals, 83 quadrupole couplings of various elements lay typically 10% from the measured ones, and within 25% four times in five, though small ones can be far off."}, "notes": ["The gradients are for atoms at rest. Vzz is the tensor's principal value of largest size. A coupling is the size of eQVzz/h, for the isotope's tabulated quadrupole moment Q (Stone, IAEA, INDC(NDS)-0833, 2021). A site's number counts its element's sites in the structure's order.", "Our tests had no ²H, and no ¹⁴N in a molecule. Where water or a CH₃, NH₃ or NH₄ group turns, a measured coupling is an average, and can be far smaller.", "The remaining notes are on the crystal's structure and ground state.", "In a crystal of molecules, the gap in r²SCAN+rVV10 was typically 35 to 45% narrower than by G₀W₀ in our tests."], "caution": "Some of these results are doubtful; see the notes after them.", "structure": {"cell": {"a": 8.252, "b": 10.398, "c": 8.865, "beta": 94.61}, "sites": [["N", "2a", 0.0807, 0, 0.2503], ["N", "2a", 0.2461, 0.9935, 0.0724], ["H", "2a", 0.0159, 0.5173, 0.5419], ["H", "2a", 0.0983, 0.6253, 0.6817], ["H", "2a", 0.1178, 0.8123, 0.4748], ["H", "2a", 0.1551, 0.4598, 0.6897], ["H", "2a", 0.2415, 0.9418, 0.5452], ["H", "2a", 0.2376, -0.0067, 0.8354], ["H", "2a", 0.331, 0.8055, 0.4674], ["H", "2a", 0.3642, 0.1133, 0.9264], ["H", "2a", 0.4261, 0.9495, 0.93], ["H", "2a", 0.4254, 0.4358, 0.7973], ["H", "2a", 0.4967, 0.7979, 0.2874], ["H", "2a", 0.4913, 0.8091, 0.0883], ["Al", "2a", 0.2795, 0.3408, 0.3458], ["B", "2a", 0.0215, 0.6188, 0.9977], ["C", "2a", 0.0567, 0.5274, 0.6609], ["C", "2a", 0.0996, 0.0401, 0.1068], ["C", "2a", 0.2118, 0.9289, 0.3046], ["C", "2a", 0.2259, 0.869, 0.4563], ["C", "2a", 0.3169, 0.9248, 0.1914], ["C", "2a", 0.3232, 0.0141, 0.9319], ["C", "2a", 0.4782, 0.8633, 0.1919], ["Cl", "2a", 0.0443, 0.2095, 0.8534], ["Cl", "2a", 0.0473, 0.3646, 0.2178], ["Cl", "2a", 0.2301, 0.618, 0.9738], ["Cl", "2a", 0.2354, 0.2203, 0.5345], ["Cl", "2a", 0.3742, 0.5233, 0.4191], ["Cl", "2a", 0.4487, 0.2449, 0.2128]], "relaxed_in": "r²SCAN+rVV10", "starting_structure": "a measured one from the Crystallography Open Database"}, "values": {"sites": {"N1": {"Vzz_1e21_V_per_m2": -4.01, "asymmetry": 0.17, "isotope": "14N", "quadrupole_coupling_size_MHz": 1.98, "highest_NQR_line_MHz": 1.57}, "N2": {"Vzz_1e21_V_per_m2": -4.05, "asymmetry": 0.16, "isotope": "14N", "quadrupole_coupling_size_MHz": 2.0, "highest_NQR_line_MHz": 1.58}, "H1": {"Vzz_1e21_V_per_m2": 2.77, "asymmetry": 0.09, "isotope": "2H", "quadrupole_coupling_size_MHz": 0.191, "highest_NQR_line_MHz": 0.148}, "H2": {"Vzz_1e21_V_per_m2": 2.77, "asymmetry": 0.08, "isotope": "2H", "quadrupole_coupling_size_MHz": 0.191, "highest_NQR_line_MHz": 0.147}, "H3": {"Vzz_1e21_V_per_m2": 2.74, "asymmetry": 0.04, "isotope": "2H", "quadrupole_coupling_size_MHz": 0.189, "highest_NQR_line_MHz": 0.144}, "H4": {"Vzz_1e21_V_per_m2": 2.75, "asymmetry": 0.07, "isotope": "2H", "quadrupole_coupling_size_MHz": 0.19, "highest_NQR_line_MHz": 0.146}, "H5": {"Vzz_1e21_V_per_m2": 2.76, "asymmetry": 0.03, "isotope": "2H", "quadrupole_coupling_size_MHz": 0.191, "highest_NQR_line_MHz": 0.145}, "H6": {"Vzz_1e21_V_per_m2": 2.77, "asymmetry": 0.08, "isotope": "2H", "quadrupole_coupling_size_MHz": 0.191, "highest_NQR_line_MHz": 0.147}, "H7": {"Vzz_1e21_V_per_m2": 2.82, "asymmetry": 0.05, "isotope": "2H", "quadrupole_coupling_size_MHz": 0.195, "highest_NQR_line_MHz": 0.149}, "H8": {"Vzz_1e21_V_per_m2": 2.78, "asymmetry": 0.07, "isotope": "2H", "quadrupole_coupling_size_MHz": 0.192, "highest_NQR_line_MHz": 0.147}, "H9": {"Vzz_1e21_V_per_m2": 2.76, "asymmetry": 0.1, "isotope": "2H", "quadrupole_coupling_size_MHz": 0.191, "highest_NQR_line_MHz": 0.148}, "H10": {"Vzz_1e21_V_per_m2": 2.77, "asymmetry": 0.04, "isotope": "2H", "quadrupole_coupling_size_MHz": 0.191, "highest_NQR_line_MHz": 0.145}, "H11": {"Vzz_1e21_V_per_m2": 2.8, "asymmetry": 0.05, "isotope": "2H", "quadrupole_coupling_size_MHz": 0.193, "highest_NQR_line_MHz": 0.147}, "H12": {"Vzz_1e21_V_per_m2": 2.76, "asymmetry": 0.04, "isotope": "2H", "quadrupole_coupling_size_MHz": 0.191, "highest_NQR_line_MHz": 0.145}, "Al": {"Vzz_1e21_V_per_m2": 0.53, "asymmetry": 0.96, "isotope": "27Al", "quadrupole_coupling_size_MHz": 1.89, "highest_NQR_line_MHz": 0.502}, "B": {"Vzz_1e21_V_per_m2": 2.73, "asymmetry": 0.6, "isotope": "11B", "quadrupole_coupling_size_MHz": 2.68, "highest_NQR_line_MHz": 1.42}, "C1": {"Vzz_1e21_V_per_m2": 4.12, "asymmetry": 0.09}, "C2": {"Vzz_1e21_V_per_m2": 2.04, "asymmetry": 0.91}, "C3": {"Vzz_1e21_V_per_m2": -2.46, "asymmetry": 0.15}, "C4": {"Vzz_1e21_V_per_m2": 1.36, "asymmetry": 0.24}, "C5": {"Vzz_1e21_V_per_m2": -2.44, "asymmetry": 0.17}, "C6": {"Vzz_1e21_V_per_m2": 4.18, "asymmetry": 0.12}, "C7": {"Vzz_1e21_V_per_m2": 1.3, "asymmetry": 0.45}, "Cl1": {"Vzz_1e21_V_per_m2": 20.5, "asymmetry": 0.53, "Vzz_axis": "towards a neighbouring B", "isotope": "35Cl", "quadrupole_coupling_size_MHz": 40.6, "highest_NQR_line_MHz": 21.2}, "Cl2": {"Vzz_1e21_V_per_m2": 11.0, "asymmetry": 0.14, "Vzz_axis": "towards a neighbouring Al", "isotope": "35Cl", "quadrupole_coupling_size_MHz": 21.8, "highest_NQR_line_MHz": 10.9}, "Cl3": {"Vzz_1e21_V_per_m2": 20.5, "asymmetry": 0.52, "Vzz_axis": "towards a neighbouring B", "isotope": "35Cl", "quadrupole_coupling_size_MHz": 40.5, "highest_NQR_line_MHz": 21.1}, "Cl4": {"Vzz_1e21_V_per_m2": 11.4, "asymmetry": 0.03, "Vzz_axis": "towards a neighbouring Al", "isotope": "35Cl", "quadrupole_coupling_size_MHz": 22.6, "highest_NQR_line_MHz": 11.3}, "Cl5": {"Vzz_1e21_V_per_m2": 11.6, "asymmetry": 0.05, "Vzz_axis": "towards a neighbouring Al", "isotope": "35Cl", "quadrupole_coupling_size_MHz": 22.9, "highest_NQR_line_MHz": 11.5}, "Cl6": {"Vzz_1e21_V_per_m2": 11.5, "asymmetry": 0.06, "Vzz_axis": "towards a neighbouring Al", "isotope": "35Cl", "quadrupole_coupling_size_MHz": 22.7, "highest_NQR_line_MHz": 11.3}}}, "ground_state": {"method": "r²SCAN+rVV10", "program": "dft", "energy_above_hull_meV_per_atom": 128, "magnetic_order": "none"}, "notes_on_the_results": {"notes": ["By Löwdin's projections, Cl1's p orbital along the axis of Vzz holds 1.47 electrons, and the two across it 1.86 each on average; Cl3's p orbital along the axis of Vzz holds 1.48 electrons, and the two across it 1.86 each on average; Cl5's p orbital along the axis of Vzz holds 1.71 electrons, and the two across it 1.91 each on average. These counts move charge from anions to cations, so they compare only between sites with like neighbours, and to about 0.03 electron. In our tests such counts followed large changes of a gradient, but not always those of about 10%.", "Where the asymmetry is near 1, Vzz's sign and axis say little."]}, "run_times": {"this_property": ["r²SCAN+rVV10 single point with electric field gradients (58 atoms, 60 k-points): 48 s on 16 vCPUs (Intel Xeon).", "r²SCAN+rVV10 single point (58 atoms, 60 k-points): 39 s on 16 vCPUs (Intel Xeon).", "Together these used 23 vCPU-minutes."]}}